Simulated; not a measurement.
{"formula": "Rb4La3SbS8", "space_group": "R-3m", "property": "spin–orbit splittings at the band edges", "method": {"name": "r²SCAN with spin–orbit coupling", "program": "dft", "known_error": "In our tests on 11 semiconductors with no atom heavier than tellurium, r²SCAN's split-off energies were typically 5% under the measured ones (in Carrier and Wei, arXiv:cond-mat/0403409), while its gaps are usually too narrow, and its spin splittings have had only one test against measurement (Sakano et al., arXiv:1205.3005)."}, "notes": ["The bands, and so the gap, were made self-consistent with spin–orbit coupling, with no atom moved.", "The crystal has an inversion, which with time reversal keeps every level twofold, so no band's spins are split.", "Coordinates of k are in the reciprocal axes of the conventional cell.", "The remaining notes are on the crystal's structure and ground state.", "The gap in r²SCAN+rVV10 is typically 20 to 30% too narrow, by our tests."], "structure": {"cell": {"a": 8.481, "c": 22.777}, "sites": [["Rb", "3a", 0, 0, 0], ["Rb", "9e", 0.5, 0, 0], ["La", "9d", 0.5, 0, 0.5], ["Sb", "3b", 0, 0, 0.5], ["S", "6c", 0, 0, 0.2342], ["S", "18h", 0.162, 0.838, 0.5662]], "relaxed_in": "r²SCAN+rVV10", "starting_structure": "a calculated one from the Alexandria database"}, "values": {"r²SCAN_gap_without_the_coupling_eV": 2.46, "r²SCAN_gap_with_the_coupling_eV": 2.42, "valence_top_at": "near k = (0.33, 0.29, 0.29)", "conduction_bottom_at": "zone-boundary point k = (0, 0, 1.5)", "valence_spin_splitting_meV": 0, "valence_spin_splitting_coefficient_α_eV_Å": 0, "conduction_spin_splitting_meV": 0, "conduction_spin_splitting_coefficient_α_eV_Å": 0}, "ground_state": {"method": "r²SCAN+rVV10", "program": "dft", "energy_above_hull_meV_per_atom": 25, "magnetic_order": "none"}, "notes_on_the_results": {"notes": ["Without the coupling, neither edge is a threefold level that lies clear of the other bands, so no split-off energy is given."]}, "run_times": {"this_property": ["r²SCAN single point, 2 runs (16 atoms): 12 s (25 k-points) and 23 s (108 k-points) on 4 vCPUs (Intel Xeon).", "r²SCAN single point with band energies, 2 runs (16 atoms, 25 k-points): 13 s (bands at 34 k-points) and 14 s (bands at 36 k-points) on 16 vCPUs (Intel Xeon).", "r²SCAN single point with band energies (16 atoms, 25 k-points, bands at 15 k-points): 24 s on 4 vCPUs (Intel Xeon).", "r²SCAN+SOC single point with band energies (16 atoms, 25 k-points, with a search for the band edges over many further k-points): 11 s on 16 vCPUs (AMD EPYC).", "Together these used 14 vCPU-minutes."]}}